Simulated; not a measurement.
{"formula": "Ti3PtC", "space_group": "R-3c", "property": "optical response and colour of a metal", "method": {"name": "r²SCAN", "program": "dft", "known_error": "In our tests on 21 metals, its reflectance near 633 nm missed the measured one by 4 percentage points in the median, but by 19 to 28 in copper, TiN and AuAl₂, and in an earlier test by 38 in VN."}, "notes": ["The spectrum is that of independent particles, without local fields or spin–orbit coupling. The free electrons' damping isn't calculated, but taken as 0.1 eV. The transitions between bands are smeared by 0.1 eV, and their lifetimes, which would smooth peaks and dips, are left out.", "A reflectance is a flat surface's at normal incidence, and the colour is that of its mirror reflection in daylight. They and ε are means over polarisations. The film is free-standing and has that mean ε, and the sunlight is AM1.5G. The sphere is far smaller than the wavelength, and a value for a range is a mean over photon energy. The dip is the lowest clear local minimum from 390 to 750 nm, and its place is only rough.", "The lowest plasmon is taken as the first energy at which ε₁ rises through zero with an ε₂ under 2, or under 5 if that zero is sharp. The strongest peak of energy loss can lie far higher. Over 8 eV ε₁ often grazes zero, so the plasmon can be many eV wide, and another zero could have counted. Its energy hasn't been tested against measurement."], "structure": {"cell": {"a": 5.87, "c": 14.238}, "sites": [["Ti", "18e", 0.433, 0, 0.25], ["Pt", "6a", 0, 0, 0.25], ["C", "6b", 0, 0, 0]], "relaxed_in": "r²SCAN", "starting_structure": "a calculated one from the Alexandria database"}, "values": {"unscreened_plasma_energy_of_free_electrons_eV": 2.67, "least_unscreened_plasma_energy_over_polarisations_eV": 2.38, "polarisation_of_plasmon_and_onset": "across c", "lowest_plasmon_eV": 11.34, "interband_onset_eV": null, "reflectance_percent": {"450 nm": 48, "550 nm": 47, "633 nm": 42, "650 nm": 42}, "permittivity_at_633_nm": {"ε1": 8.7, "ε2": 14}, "dip_in_reflectance": {"wavelength_nm": 640, "reflectance_percent": 42}, "interband_ε2": {"0.5 eV": 43, "0.75 eV": 39, "1 eV": 37, "1.25 eV": 29, "1.5 eV": 20, "2 eV": 14, "3 eV": 18, "5 eV": 10}, "colour_CIELAB": {"L*": 73, "a*": -2, "b*": -2, "C*": 2}, "sunlight_absorbed_by_an_opaque_piece_percent": 49, "daylight_through_a_10_nm_film_percent": 26, "width_of_hyperbolic_range_eV": 0.0, "absorption_of_a_small_sphere_in_water_um2_per_um3": {"400 to 700 nm": 11, "700 to 1350 nm": 5.7}, "mean_interband_ε2_from_800_to_2500_nm": 33}, "ground_state": {"method": "r²SCAN", "program": "dft", "energy_above_hull_meV_per_atom": 0, "magnetic_order": "none"}, "notes_on_the_results": {"notes": ["The free electrons' plasma energy is 2.67 eV (2.8 across c and 2.4 along c). The plasmon is given for light polarised across c, where the crystal conducts best. That polarisation's ε₁ first rises through zero at 0.34 eV, but with an ε₂ of 69 that is too damped to count as a plasmon. The lowest zero that is sharp, or has little loss, is the plasmon at 11.34 eV.", "Up to 8 eV, the mean ε₂ of the transitions between bands has local peaks of 19 at 2.8 eV and 13 at 5.8 eV. For light polarised across c, the ε₂ of the transitions between bands is already over 1 at 0.3 eV, the lowest energy that is looked at, so no onset is given. A clear window, in which it stays under 1 just above the plasmon, is looked for only where the plasmon lies under 5 eV.", "At 633 nm, depending on the polarisation, it reflects 40% across c and 46% along c, a contrast of 6 points.", "Between 0.5 and 5 eV, a small sphere of it in water absorbs with its most prominent peak at 1.78 eV, where its cross-section for each volume is 10 μm² per μm³ and ε is 2.6 + 14i for the polarisation that absorbs most. By 5 eV that cross-section has risen further, to 43. The sphere's plasmon needs ε₁ near −3.5 and a small ε₂.", "From 1.33 eV to 1.67 eV, ε₁ is negative for one polarisation and positive for another, and that is the widest of several such stretches. But to count as hyperbolic it has to be larger in size than ε₂ in both, and no such range is 0.05 eV wide. Within that stretch it comes nearest at 1.52 eV, where ε is −2.7 + 21i across c and 8.2 + 17i along c."]}, "run_times": {"this_property": ["r²SCAN single point with independent-particle optics (10 atoms, 432 k-points, 144 bands, k·p interpolation between the k-points): 74 s on 4 vCPUs (AMD EPYC)."]}}